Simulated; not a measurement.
{"formula": "NaMnF3", "space_group": "Pnma", "property": "the elastic constants, and the bulk, shear and Young's moduli", "method": {"name": "small strains, starting from the crystal as relaxed in r²SCAN+rVV10", "program": "our DFT code", "run_in": "r²SCAN+rVV10", "as_run": ["Our DFT code strained the relaxed crystal, in r²SCAN+rVV10."], "in_general": "The cell is strained slightly along each independent direction, its atoms are relaxed, and the elastic constants are read from the stresses, in the ground state's own method and magnetic order. The moduli are Hill's means for a dense polycrystal at 0 K. They say how a perfect crystal gives at first, and nothing of when it yields or breaks. Our DFT code, VASP or ABINIT gives the forces and stresses, and our own scripts fit the constants to them. Outside our DFT code they also relax the atoms, and they correct VASP's stress for its cutoff."}, "notes": ["Our DFT code strained the relaxed crystal, in r²SCAN+rVV10."], "values": {"bulk_modulus_in_GPa": 70, "shear_modulus_in_GPa": 29, "Young's_modulus_in_GPa": 75}, "structure": {"cell": {"a": 5.73, "b": 7.905, "c": 5.459}, "sites": [["Na", "4c", 0.064, 0.25, 0.5197], ["Mn", "4a", 0, 0, 0], ["F", "4c", 0.4428, 0.25, 0.374], ["F", "8d", 0.1949, 0.5661, 0.3106]], "relaxed_in": "r²SCAN+rVV10", "starting_structure": "a measured one from the Crystallography Open Database"}, "notes_on_the_results": {"notes": ["Elastic constants in GPa (atoms relaxed under strains of about 1%, x along a and y in the plane of a and b): C₁₁ = 131, C₁₂ = 47.0, C₁₃ = 58.9, C₂₂ = 110, C₂₃ = 42.7, C₃₃ = 96.7, C₄₄ = 21.2, C₅₅ = 32.9, C₆₆ = 28.3.", "A polycrystal, by Hill's mean: bulk modulus 69.7 GPa, shear modulus 28.5 GPa, Young's modulus 75.3 GPa, Poisson's ratio 0.32."]}, "run_times": {"this_calculation": ["Our DFT code, r²SCAN+rVV10 relaxation in a fixed cell for the elastic constants, 7 runs (20 atoms, 72 k-points, spin-polarised): from 13 s (3 steps) to 33 s (4 steps) on 16 vCPUs (AMD EPYC), summing to 2.2 min."]}}